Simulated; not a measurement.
{"formula": "Sm2O2(CN2)", "space_group": "P-3m1", "property": "point defect", "of": {"defect": "O vacancy"}, "method": {"name": "r²SCAN supercell at one k-point, searched from several starting structures in PBEsol, corrected for its size, and set against HSE06's band edges", "program": "VASP 6.6.1, with our DFT code for the band edges and the permittivity, and pydefect 0.10.1 for the correction", "known_error": "Seven anion vacancies' levels were 0.6 eV from measured ones on average; formation energies were 0.5 eV off for Schottky and Frenkel pairs, nearly all in halides, and a like calculation of neutral oxygen vacancies was 0.8 eV off."}, "notes": ["Charges from +2 to −4 were calculated, in a supercell of 63 atoms whose images lie 10.6 Å apart. There, at one mean-value k-point, away from Γ, VASP relaxed 19 defect structures with PBEsol, and then, with r²SCAN, the best at each charge that the defect held. A relaxation stops, often at its first step in the second functional, once it is predicted to gain under 4 meV more in the first or 8 meV in the second, and that gain is counted. One that runs out of steps may have up to 50 meV left. The size correction (after Kumagai and Oba) uses a static permittivity of 10.5 to 12.1 by axis.", "Aligned by the mean electrostatic potential, HSE06's valence-band top lies 0.54 eV below r²SCAN's, and its conduction-band bottom 0.29 eV above r²SCAN's, whose gap is 4.22 eV with the supercell's settings. The 4f electrons of Sm are held in the core, so any band edge, level or trapping that they would bring is left out. Unless it is said below, a deep level stays put while those edges move, so its depth changes by that edge's shift.", "The remaining notes are on the crystal's structure and ground state.", "Sm is calculated as trivalent, with its 4f electrons held in the core, so their moment and levels are left out. Its PAW file is pslibrary's, regenerated with an added f projector that was set by agreement with VASP.", "Sm's empty 4f level may really lie below the conduction band, and narrow the gap.", "The gap in r²SCAN is usually too narrow, unless a real 4f level lies inside it."], "caution": "Some of these results are doubtful; see the notes after them.", "values": {"host_band_gap_eV": 5.05, "stable_charges": [2, 1, 0, -1, -2], "further_charges_may_be_stable": true, "transition_levels": [{"charges": "+2/+1", "above_valence_band_eV": 2.63, "below_conduction_band_eV": 2.42}, {"charges": "+1/0", "above_valence_band_eV": 3.54, "below_conduction_band_eV": 1.51}, {"charges": "0/-1", "above_valence_band_eV": 4.64, "below_conduction_band_eV": 0.41}, {"charges": "-1/-2", "above_valence_band_eV": 4.79, "below_conduction_band_eV": 0.26}], "formation_energy_with_fermi_level_at_valence_band_top_eV": {"+2": -4.09, "+1": -1.47, "0": 2.07, "-1": 6.71, "-2": 11.5, "-3": 16.76, "-4": 22.36}, "formation_energy_with_fermi_level_in_mid_gap_eV": 0.96, "growth_for_these_energies": {"favours_the_defect": "most", "chemical_potentials_from_elements_at_0_K_eV": {"O": -4.68}, "in_equilibrium_with": ["elemental C", "solid SmN from the Materials Project"]}, "opposite_growth": {"chemical_potentials_from_elements_at_0_K_eV": {"O": -4.36}, "in_equilibrium_with": ["elemental C", "N₂ gas at 1000 K and 1 bar", "solid Sm₂O₃ from the Materials Project"], "adds_to_formation_energy_eV": 0.33}, "unpaired_electrons": {"+2": 0, "+1": 1, "0": 0, "-1": 1, "-2": null}, "capture_of_a_carrier": {"charge_before": 1, "captures": "hole", "zero_phonon_line_eV": 2.63, "relaxation_energy_eV": 1.03, "mean_phonon_energy_meV": 47, "huang_rhys_factor": 21.8, "classical_barrier_to_nonradiative_capture_eV": 0.62, "emission_peak_if_radiative_eV": 1.6, "emission_width_at_300_K_eV": 0.61}}, "structure": {"cell": {"a": 3.828, "c": 8.269}, "sites": [["Sm", "2d", "1/3", "2/3", 0.3207], ["C", "1a", 0, 0, 0], ["O", "2d", "1/3", "2/3", 0.6031], ["N", "2c", 0, 0, 0.1485]], "relaxed_in": "r²SCAN", "starting_structure": "a calculated one from the Materials Project"}, "ground_state": {"method": "r²SCAN", "program": "our DFT code", "energy_above_hull_meV_per_atom": 0, "magnetic_order_without_4f_moments": "none"}, "notes_on_the_results": {"notes": ["At a charge of +2, its 4 nearest Sm (at first 2.30 to 2.34 Å away) move about 0.2 Å outwards, and its 3 nearest O (at first 2.79 Å away) move about 0.25 Å inwards. At a charge of +1, with one unpaired electron and 78% of the atoms' spin on four Sm, its 4 nearest Sm (at first 2.30 to 2.34 Å away) move about 0.1 Å outwards, and its 3 nearest O (at first 2.79 Å away) move about 0.1 Å inwards. At a charge of 0, its 4 nearest Sm (at first 2.30 to 2.34 Å away) move by under 0.05 Å on average, and its 3 nearest O (at first 2.79 Å away) move about 0.05 Å inwards. At a charge of −1, with one unpaired electron and 53% of the atoms' spin on four Sm, its 4 nearest Sm (at first 2.30 to 2.34 Å away) move by under 0.05 Å on average, and its 3 nearest O (at first 2.79 Å away) move by under 0.05 Å on average. At a charge of −2, with two unpaired electrons and 55% of the atoms' spin on four Sm, its 4 nearest Sm (at first 2.30 to 2.34 Å away) move about 0.1 Å inwards, and its 3 nearest O (at first 2.79 Å away) move about 0.1 Å outwards.", "At a charge of +1 the defect can capture a hole from the valence-band top, which frees 2.63 eV. The atoms then move, by 3.4 amu^½ Å in mass-weighted distance, and give 1.03 eV to phonons, so the emission peaks at 1.60 eV. Of that relaxation, 0.38 eV is the correction for the cell's size, mostly for the ions' polarisation beyond it. The motion and its forces are only those within the cell. By the forces that set off that motion, the phonons' mean energy is 47 meV, and so the Huang–Rhys factor is 22. That makes the band 0.52 eV wide at half its height in the cold, and 0.61 eV at 300 K. The two states' parabolas cross 0.62 eV up, which is the classical barrier to capture without light. Any error in HSE06's gap passes into these energies. Stiff modes rule the phonons' mean energy, so the Huang–Rhys factor is a lower bound. The hole is taken from its band's edge, though by this method it first traps itself in this crystal, by 0.39 eV, which would lower the zero-phonon line by as much. In our tests in GaN, this method's emission peaks were 0.15 to 0.9 eV too low.", "The spin isn't settled, since with no unpaired electrons the charge of −2 lies only about 0.11 eV higher than with two. That near the conduction-band bottom, and at so high a charge, (−1/−2) may not lie in the gap at all, given the error of the correction for the cell's size.", "With the Fermi level at the conduction-band bottom, N on O's site and a distant vacancy of N together cost 1.3 eV less, so there this vacancy may turn into such a pair.", "N₂ and O₂ are taken as no richer than at 1000 K and 1 bar, and all else is at 0 K. With the Fermi level less than 2.05 eV above the valence-band top its energy is below zero, so it would form until it had pushed the Fermi level back.", "At a charge of −3 and −4, where it isn't stable, the last carriers may be the band's own, which only so small a cell holds near the defect. The size correction reaches 2.5 eV, so the energy at a charge of −4 is less sure. The level (−1/−2) lies inside r²SCAN's own conduction band, and would leave the gap if it moved with that edge to HSE06's. The charge −1 is stable by only 0.07 eV, which is within this method's error, so it may not be stable at all. Each charge's spin was chosen at a k-point that splits degenerate levels, and in PBEsol unless another came close there, so a higher one may be the true one. HSE06 often makes so wide a gap too narrow, by a few tenths of an eV or, in the widest, by over 2 eV, so levels may lie further from one edge or both than is given, and one just inside the true gap may be missed. The edges' error also passes into the formation energies of charged states, and of those with a shallow or localised carrier."]}, "run_times": {"this_property": ["Our DFT code, r²SCAN single point (7 atoms, 108 k-points): 4 s on 4 vCPUs (Intel Xeon).", "Our DFT code, HSE06 single point with band energies (7 atoms, 75 k-points, bands at 2 k-points): 15 s on 16 vCPUs (Intel Xeon).", "Our DFT code, r²SCAN single point with band energies (7 atoms, 243 k-points, bands at 4 k-points): 6 s on 4 vCPUs (Intel Xeon).", "Our DFT code, r²SCAN DFPT Γ-point phonons, permittivity and Born charges with their ground state (7 atoms, 108 k-points, 144-point k-mesh for the field's response in a reduced basis, 400-point k-mesh for the sum of the electric susceptibility): 2.1 min on 4 vCPUs (AMD EPYC).", "pydefect, finite-size charge corrections, 30 runs: 2 to 3 s each on 4 vCPUs, summing to 63 s.", "Its runs, timed or not, include those on the perfect crystal, and any on an element, but not those behind its hull of competing phases."]}}